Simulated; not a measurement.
{"formula": "Ag4Au3Sn2", "space_group": "C2/m", "property": "Mössbauer parameters", "of": {"nucleus": "197Au"}, "method": {"name": "r²SCAN", "program": "dft", "known_error": "Those of linear gold(I) were 11 to 38% too small, and those of square-planar gold(III) up to 1.9 mm/s off, most of all where the measured one is near zero."}, "notes": ["Spin–orbit coupling is left out, which can move the gradients at and beside Au and Sn. In our tests it moved some heavy elements' by next to nothing, and Bi's in Bi₂Se₃ by over half."], "values": {"sites": {"Au1": {"isomer_shift_mm_per_s": null, "quadrupole_splitting_mm_per_s": -0.74, "Vzz_1e21_V_per_m2": -6.83, "asymmetry": 0.41, "Vzz_axis": "at 90° to its shortest bond (to Sn)"}, "Au2": {"isomer_shift_mm_per_s": null, "quadrupole_splitting_mm_per_s": -0.49, "Vzz_1e21_V_per_m2": -4.42, "asymmetry": 0.53, "Vzz_axis": "along a"}}}, "structure": {"cell": {"a": 9.656, "b": 4.216, "c": 8.939, "beta": 112.28}, "sites": [["Ag", "4i", 0.005, 0, 0.6661], ["Ag", "4i", 0.3307, 0, 0.1105], ["Au", "2a", 0, 0, 0], ["Au", "4i", 0.3366, 0, 0.4454], ["Sn", "4i", 0.3355, 0, 0.7728]], "relaxed_in": "r²SCAN", "starting_structure": "a calculated one from the Alexandria database"}, "ground_state": {"method": "r²SCAN", "program": "dft", "energy_above_hull_meV_per_atom": 63, "magnetic_order": "none"}, "notes_on_the_results": {"notes": ["The parameters are for atoms at rest. Velocities are for the γ ray of 77.3 keV. The splitting has the sign of eQVzz, for the ground level's tabulated quadrupole moment Q of +547 mb (Stone, IAEA, INDC(NDS)-0833, 2021). A site's number counts its element's sites in the structure's order.", "At Au1 the isomer shift comes out as +1.91 mm/s.", "At Au2 the isomer shift comes out as +1.13 mm/s.", "By Löwdin's projections in the DFT code, Au1's d orbitals hold 9.72 electrons, and dxy + dx²−y² − (dxz + dyz)/2 − dz² is −0.06, with z along the axis of Vzz; Au2's d orbitals hold 9.74 electrons, and dxy + dx²−y² − (dxz + dyz)/2 − dz² is −0.03, with z along the axis of Vzz. These counts move charge from anions to cations, so they compare only between sites with like neighbours, and to about 0.03 electron. A positive imbalance makes Vzz more positive, but uneven p orbitals, which aren't counted, often outweigh it.", "The isomer shift is against a source in Pt, from the density at the nucleus by a straight line that is fitted to the measured shifts of 12 sites. It misses those by nearly a fifth of their range, so the shift isn't given as a value."]}, "run_times": {"this_property": ["r²SCAN single point with electric field gradients (9 atoms, 2,560 k-points): 59 s on 16 vCPUs (Intel Xeon).", "r²SCAN single point with electric field gradients on a coarser k-mesh as a check (9 atoms, 1,152 k-points): 2.3 min on 4 vCPUs (Intel Xeon).", "r²SCAN single point (9 atoms, 576 k-points): 22 s on 16 vCPUs (AMD EPYC).", "Together these used 31 vCPU-minutes."]}}